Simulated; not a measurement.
{"material": "amorphous Hf₀.₈Si₀.₂O₂ on monolayer WSe₂", "family": "amorphous insulators on monolayer channels", "design": {"channel": "WSe2", "host": "Hf", "guest": "Si", "share": 0.2, "nitrogen": 0}, "what": "one periodic stack of amorphous Hf₀.₈Si₀.₂O₂ and monolayer WSe₂, with two interfaces", "formula": "Hf32W12H8O84Se24Si8", "method": "A stack is periodic, with one perfect trigonal prismatic sheet of 12 formula units between the two faces of a film of the insulator. The film was melted and quenched alone by the learned potential PET-MAD, with every mass set to 25 u, and four hydrogens on each face, which extra anions balance (two H₂O in an oxide). Restraints kept it within 21 Å, the anions apart, and each hydrogen on an anion near its face. That potential, with D3's dispersion, laid the sheet on the film and set the stack's height. Then r²SCAN+rVV10 relaxed its atoms for up to about eight steps at Γ, and r²SCAN at one other k-point lined up the sheet and the film's middle by the potentials at their atoms. The insulator's edges are medians over 6 cells of the glass alone, which PET-MAD quenched and r²SCAN relaxed. They are from PBE0 with 1/ε∞ of exact exchange, in one snapshot of PET-MAD's zero-point and 300 K vibrations. The sheet is cut from the 2H crystal, as r²SCAN+rVV10 relaxes that. Its edges are the free sheet's in HSE06, each moved as spin–orbit coupling moves r²SCAN's. The code is our DFT code, but for the crystal, the spin–orbit shifts and the glass's ε∞, which are VASP's.", "check_against_measurements": {"summary": "This method failed its check, against 20 barriers for holes by photoemission on MoS₂ and WS₂ of one or more layers. A change of insulator was 1.31 eV off (root mean square), where 0.5 was allowed and predicting no change gives 1.28. The values were 1.0 eV off, and the worst, one each of TiO₂ and ZnO, 2.5 eV. Three changes of channel on silica were 0.95 eV off, against 0.57. Six conduction edges by internal photoemission were from 0.4 eV too low to 1.4 eV too high. These figures are from before hydrogen was tethered to the anions in the melt. The channel's gap, which the barrier for electrons subtracts, is unchecked, as are the density, the permittivity and the bonds.", "properties": {}}, "caveats": ["The barriers rest on the dipoles of the film's faces, which the potential and the assumed amount of hydrogen set, and the standard errors leave that out. The potential feels no long-range field, and nothing keeps a film unpolarised. So a stack's barriers are for the film's middle, between faces whose own can differ by 2 eV. An insulator that is grown on a sheet may meet it quite differently, and its screening of the sheet's gap isn't included.", "A stack has a gap if r²SCAN gives it over 0.3 eV at its one k-point. The others are averaged in, and the mean is unsound if they are the majority.", "By our own rule, a cell is partly crystallised if its cations' strongest Bragg peak is over half a perfect crystal's. Glassy ones have 0.15 to 0.4 of it, and some lie between.", "The hybrid's gaps of these glasses can miss those of real films by about 2 eV either way. Silica's is 9.9 eV against a measured 8.9 (Afanas'ev and Stesmans, 2000).", "The quick quench leaves defects in some films, such as molecules of water, or silicon with under four anions."], "this_stack": {"electron_barrier_ev": 1.546, "hole_barrier_ev": 3.289, "r2scan_gap_at_one_k_point_ev": 2.29}, "mean_of_all_stacks": {"electron_barrier_ev": 1.474, "hole_barrier_ev": 3.362, "percent_with_a_gap": 100.0}, "partly_crystallised": false, "strongest_bragg_peak_of_the_cations": 0.234, "closest_pair_across_without_hydrogen": {"atoms": "Se–O", "angstrom": 2.99}, "hydrogens_on_no_anion": 0, "oxygens_with_two_or_more_hydrogens": 0, "silicons_with_under_four_anions": 0, "quench_ps": 13.8, "structure_from_learned_potential": {"lattice_angstrom": [[11.424, 0.0, 0.0], [-5.712, 9.894, 0.0], [0.0, 0.0, 25.589]], "sites_fractional": [["W", 0.1791, 0.6604, 0.0561], ["Se", 0.8456, 0.3266, 0.991], ["Se", 0.8452, 0.3271, 0.1212], ["W", 0.345, 0.9932, 0.056], ["Se", 0.0133, 0.6611, 0.991], ["Se", 0.0122, 0.6604, 0.121], ["W", 0.1772, 0.1588, 0.0555], ["Se", 0.8463, 0.8276, 0.991], ["Se", 0.8455, 0.8273, 0.121], ["W", 0.3444, 0.4931, 0.0557], ["Se", 0.0111, 0.1604, 0.9908], ["Se", 0.0123, 0.1607, 0.1211], ["W", 0.5121, 0.828, 0.056], ["Se", 0.1783, 0.4935, 0.991], ["Se", 0.179, 0.4934, 0.1212], ["W", 0.5124, 0.3268, 0.0554], ["Se", 0.1788, 0.9929, 0.9907], ["Se", 0.1789, 0.9942, 0.1211], ["W", 0.6802, 0.661, 0.0557], ["Se", 0.3448, 0.3259, 0.9909], ["Se", 0.344, 0.3253, 0.1193], ["W", 0.8453, 0.9939, 0.0561], ["Se", 0.5128, 0.6612, 0.9915], ["Se", 0.512, 0.6599, 0.1203], ["W", 0.6789, 0.1603, 0.0561], ["Se", 0.3453, 0.827, 0.991], ["Se", 0.3456, 0.8273, 0.1212], ["W", 0.8467, 0.4939, 0.0556], ["Se", 0.5122, 0.1597, 0.9909], ["Se", 0.5118, 0.161, 0.1207], ["W", 0.0126, 0.8274, 0.0561], ["Se", 0.6796, 0.494, 0.9906], ["Se", 0.6796, 0.4934, 0.1198], ["W", 0.0118, 0.3271, 0.0561], ["Se", 0.6789, 0.994, 0.9911], ["Se", 0.6788, 0.9941, 0.1212], ["O", 0.7968, 0.4947, 0.4842], ["O", 0.2264, 0.9631, 0.6681], ["O", 0.8206, 0.9596, 0.4336], ["Hf", 0.5121, 0.4647, 0.5928], ["O", 0.7014, 0.5143, 0.3747], ["Hf", 0.1731, 0.5781, 0.6924], ["O", 0.8052, 0.4508, 0.7961], ["O", 0.6446, 0.143, 0.5535], ["O", 0.5772, 0.72, 0.3454], ["Hf", 0.4991, 0.8216, 0.7638], ["O", 0.4402, 0.9527, 0.4772], ["O", 0.4425, 0.7196, 0.8369], ["O", 0.4474, 0.4329, 0.3094], ["O", 0.3122, 0.6661, 0.639], ["O", 0.5757, 0.0193, 0.7819], ["O", 0.5915, 0.7156, 0.7323], ["Hf", 0.8706, 0.5616, 0.4087], ["O", 0.7393, 0.0337, 0.3082], ["Hf", 0.5227, 0.7466, 0.6356], ["Hf", 0.0285, 0.3731, 0.5637], ["Hf", 0.7403, 0.9119, 0.3613], ["Hf", 0.3592, 0.0763, 0.3132], ["Hf", 0.2197, 0.247, 0.5306], ["O", 0.5037, 0.4559, 0.2112], ["Hf", 0.5317, 0.0648, 0.4181], ["O", 0.3865, 0.4732, 0.7602], ["O", 0.4921, 0.8755, 0.5899], ["Hf", 0.814, 0.8817, 0.7191], ["O", 0.071, 0.4179, 0.6427], ["O", 0.1096, 0.4862, 0.8371], ["Si", 0.1761, 0.7078, 0.5255], ["Hf", 0.3988, 0.5924, 0.4966], ["O", 0.9448, 0.9103, 0.5234], ["O", 0.362, 0.059, 0.3931], ["O", 0.5089, 0.322, 0.6463], ["Hf", 0.2547, 0.1573, 0.4119], ["O", 0.605, 0.3664, 0.5525], ["O", 0.8618, 0.7389, 0.4359], ["O", 0.3952, 0.598, 0.4117], ["O", 0.0571, 0.5726, 0.5546], ["O", 0.6239, 0.4956, 0.7396], ["Si", 0.9055, 0.3475, 0.366], ["O", 0.7138, 0.1061, 0.4604], ["O", 0.4741, 0.8665, 0.6913], ["Hf", 0.3393, 0.8759, 0.6363], ["O", 0.2977, 0.6491, 0.7567], ["O", 0.0908, 0.9625, 0.428], ["O", 0.1363, 0.7218, 0.6747], ["O", 0.7171, 0.6333, 0.5463], ["O", 0.8067, 0.0912, 0.7205], ["O", 0.2507, 0.2901, 0.2393], ["Hf", 0.9009, 0.271, 0.6804], ["O", 0.2408, 0.8899, 0.2929], ["Hf", 0.7463, 0.7818, 0.493], ["O", 0.006, 0.5134, 0.3615], ["O", 0.7258, 0.8668, 0.6472], ["O", 0.1419, 0.2265, 0.4494], ["O", 0.4207, 0.4145, 0.5149], ["Hf", 0.5305, 0.5241, 0.3744], ["O", 0.7713, 0.5218, 0.6355], ["O", 0.983, 0.7595, 0.5896], ["O", 0.2738, 0.1184, 0.4935], ["O", 0.2471, 0.2009, 0.7074], ["O", 0.0171, 0.7409, 0.3674], ["O", 0.5448, 0.8898, 0.3899], ["O", 0.6028, 0.5968, 0.4522], ["Hf", 0.5813, 0.9536, 0.5221], ["O", 0.4399, 0.2218, 0.258], ["Si", 0.4081, 0.3456, 0.2559], ["O", 0.3661, 0.4803, 0.8835], ["O", 0.9655, 0.4845, 0.7255], ["O", 0.4297, 0.3482, 0.4156], ["Hf", 0.9497, 0.3901, 0.7964], ["O", 0.3139, 0.3177, 0.6009], ["Hf", 0.5746, 0.4139, 0.4758], ["Hf", 0.9112, 0.0099, 0.5901], ["O", 0.8736, 0.7238, 0.7135], ["Hf", 0.1269, 0.93, 0.5169], ["O", 0.2345, 0.1408, 0.3352], ["Hf", 0.9416, 0.1604, 0.4553], ["Si", 0.9714, 0.8454, 0.3933], ["O", 0.9697, 0.963, 0.6614], ["O", 0.7413, 0.2989, 0.6818], ["Si", 0.7347, 0.0654, 0.7792], ["Si", 0.6937, 0.1452, 0.2969], ["O", 0.7151, 0.9129, 0.7869], ["Hf", 0.7906, 0.5092, 0.7119], ["O", 0.4846, 0.6269, 0.5715], ["Hf", 0.631, 0.2577, 0.6133], ["O", 0.5622, 0.1126, 0.3334], ["O", 0.2091, 0.4292, 0.532], ["O", 0.8967, 0.8839, 0.3482], ["O", 0.1928, 0.2863, 0.8254], ["O", 0.4497, 0.0841, 0.6257], ["O", 0.5642, 0.7813, 0.4867], ["Hf", 0.1179, 0.1895, 0.7571], ["Hf", 0.8551, 0.5703, 0.5639], ["O", 0.8303, 0.1966, 0.8145], ["O", 0.8967, 0.1751, 0.6166], ["Hf", 0.7513, 0.2852, 0.4965], ["O", 0.0148, 0.1749, 0.5376], ["Hf", 0.3125, 0.1602, 0.6425], ["Si", 0.5203, 0.5472, 0.7252], ["O", 0.8341, 0.3734, 0.573], ["O", 0.0937, 0.7501, 0.4846], ["O", 0.9559, 0.2458, 0.3856], ["O", 0.1548, 0.0676, 0.5822], ["O", 0.9801, 0.0046, 0.7631], ["O", 0.3203, 0.7106, 0.3401], ["O", 0.7503, 0.9365, 0.5438], ["Si", 0.4464, 0.7309, 0.3739], ["Hf", 0.1483, 0.7031, 0.3201], ["O", 0.0796, 0.6117, 0.2544], ["Hf", 0.2943, 0.5157, 0.8191], ["O", 0.6505, 0.1417, 0.2361], ["O", 0.9426, 0.3227, 0.4901], ["O", 0.0482, 0.3203, 0.7421], ["O", 0.5763, 0.2425, 0.4566], ["O", 0.8227, 0.292, 0.3115], ["O", 0.2895, 0.6811, 0.5021], ["O", 0.4987, 0.5523, 0.6621], ["O", 0.8078, 0.3546, 0.4108], ["Hf", 0.032, 0.8237, 0.6608], ["O", 0.2378, 0.8443, 0.5641], ["H", 0.5637, 0.5431, 0.2259], ["H", 0.5987, 0.1863, 0.23], ["H", 0.0871, 0.6463, 0.2196], ["H", 0.1898, 0.2263, 0.2648], ["H", 0.2309, 0.2769, 0.8576], ["H", 0.4159, 0.5373, 0.9124], ["H", 0.5074, 0.7379, 0.8641], ["H", 0.7278, 0.4256, 0.818]]}, "structure_after_r2scan": {"lattice_angstrom": [[11.424, 0.0, 0.0], [-5.712, 9.894, 0.0], [0.0, 0.0, 25.589]], "sites_fractional": [["W", 0.209, 0.6723, 0.0494], ["Se", 0.8753, 0.3391, 0.9836], ["Se", 0.8751, 0.3392, 0.1146], ["W", 0.3749, 0.0059, 0.0492], ["Se", 0.0425, 0.6728, 0.9841], ["Se", 0.0418, 0.6723, 0.1143], ["W", 0.2075, 0.1715, 0.0488], ["Se", 0.8756, 0.8395, 0.9839], ["Se", 0.8752, 0.8397, 0.1145], ["W", 0.374, 0.5048, 0.0491], ["Se", 0.0415, 0.173, 0.9836], ["Se", 0.0416, 0.1726, 0.1143], ["W", 0.5423, 0.8405, 0.0493], ["Se", 0.2081, 0.506, 0.9839], ["Se", 0.2085, 0.5054, 0.1148], ["W", 0.542, 0.3395, 0.049], ["Se", 0.2082, 0.0052, 0.9837], ["Se", 0.2086, 0.0063, 0.1147], ["W", 0.7096, 0.6725, 0.0492], ["Se", 0.3746, 0.338, 0.9839], ["Se", 0.3735, 0.3372, 0.1136], ["W", 0.8747, 0.006, 0.049], ["Se", 0.5425, 0.6731, 0.9847], ["Se", 0.5418, 0.6724, 0.1141], ["W", 0.7087, 0.1727, 0.0491], ["Se", 0.3753, 0.8393, 0.984], ["Se", 0.3754, 0.8397, 0.1146], ["W", 0.8752, 0.5055, 0.0489], ["Se", 0.5418, 0.1725, 0.9839], ["Se", 0.5418, 0.1731, 0.1144], ["W", 0.0421, 0.8397, 0.0493], ["Se", 0.7087, 0.506, 0.9836], ["Se", 0.7094, 0.5056, 0.1142], ["W", 0.0418, 0.3397, 0.0492], ["Se", 0.7083, 0.0062, 0.9836], ["Se", 0.7089, 0.0066, 0.1147], ["O", 0.7932, 0.4961, 0.485], ["O", 0.1921, 0.9417, 0.6598], ["O", 0.8116, 0.96, 0.4336], ["Hf", 0.4834, 0.4533, 0.599], ["O", 0.6924, 0.5134, 0.379], ["Hf", 0.1584, 0.5609, 0.6932], ["O", 0.7887, 0.4203, 0.7959], ["O", 0.6393, 0.1452, 0.5551], ["O", 0.5714, 0.7198, 0.3473], ["Hf", 0.4885, 0.8068, 0.7669], ["O", 0.4427, 0.9574, 0.4803], ["O", 0.394, 0.7126, 0.8376], ["O", 0.4494, 0.4337, 0.3101], ["O", 0.2917, 0.6545, 0.6364], ["O", 0.5498, 0.9946, 0.7961], ["O", 0.5725, 0.6777, 0.756], ["Hf", 0.8645, 0.5602, 0.4095], ["O", 0.7342, 0.0345, 0.3093], ["Hf", 0.4994, 0.7384, 0.6373], ["Hf", 0.0389, 0.4, 0.5593], ["Hf", 0.7341, 0.9117, 0.3615], ["Hf", 0.359, 0.08, 0.316], ["Hf", 0.2075, 0.2462, 0.5319], ["O", 0.5279, 0.4544, 0.2126], ["Hf", 0.5315, 0.0689, 0.4215], ["O", 0.3565, 0.4294, 0.7619], ["O", 0.4842, 0.8769, 0.5939], ["Hf", 0.8001, 0.8506, 0.7272], ["O", 0.0565, 0.4075, 0.6388], ["O", 0.0886, 0.4595, 0.8347], ["Si", 0.1862, 0.7214, 0.521], ["Hf", 0.4032, 0.5938, 0.4966], ["O", 0.9465, 0.9321, 0.5167], ["O", 0.3645, 0.0679, 0.3967], ["O", 0.4913, 0.3139, 0.6469], ["Hf", 0.251, 0.1582, 0.414], ["O", 0.6128, 0.3892, 0.5601], ["O", 0.8588, 0.7395, 0.4368], ["O", 0.3906, 0.5977, 0.4128], ["O", 0.0592, 0.5865, 0.5486], ["O", 0.606, 0.4689, 0.7362], ["Si", 0.8995, 0.346, 0.3676], ["O", 0.7141, 0.1079, 0.4649], ["O", 0.442, 0.849, 0.6968], ["Hf", 0.3176, 0.8645, 0.6391], ["O", 0.2908, 0.6204, 0.7529], ["O", 0.0867, 0.9644, 0.4255], ["O", 0.1271, 0.7112, 0.6792], ["O", 0.7333, 0.6522, 0.5466], ["O", 0.7791, 0.1486, 0.7376], ["O", 0.2664, 0.3071, 0.2351], ["Hf", 0.8858, 0.2678, 0.6792], ["O", 0.2378, 0.8924, 0.2986], ["Hf", 0.746, 0.7884, 0.4942], ["O", 0.0012, 0.5116, 0.3646], ["O", 0.6752, 0.8397, 0.6725], ["O", 0.1335, 0.2234, 0.4531], ["O", 0.4134, 0.4074, 0.5194], ["Hf", 0.5225, 0.522, 0.3759], ["O", 0.8386, 0.5749, 0.6422], ["O", 0.9937, 0.7746, 0.5795], ["O", 0.2663, 0.1186, 0.4971], ["O", 0.2396, 0.1763, 0.7096], ["O", 0.0076, 0.737, 0.367], ["O", 0.5388, 0.891, 0.3918], ["O", 0.5934, 0.5968, 0.4567], ["Hf", 0.5788, 0.9538, 0.527], ["O", 0.4402, 0.221, 0.2598], ["Si", 0.4186, 0.3508, 0.2553], ["O", 0.3708, 0.4846, 0.8801], ["O", 0.9547, 0.4664, 0.7269], ["O", 0.4239, 0.3509, 0.4196], ["Hf", 0.9276, 0.349, 0.7964], ["O", 0.2911, 0.3112, 0.6054], ["Hf", 0.5712, 0.4167, 0.48], ["Hf", 0.9183, 0.0121, 0.5914], ["O", 0.8666, 0.7091, 0.7259], ["Hf", 0.1175, 0.9275, 0.5172], ["O", 0.2369, 0.1478, 0.3377], ["Hf", 0.9343, 0.1593, 0.4577], ["Si", 0.9657, 0.8442, 0.3928], ["O", 0.9243, 0.911, 0.6575], ["O", 0.7325, 0.3132, 0.6745], ["Si", 0.7119, 0.0613, 0.7909], ["Si", 0.6896, 0.1466, 0.2979], ["O", 0.7078, 0.916, 0.7824], ["Hf", 0.7858, 0.499, 0.7175], ["O", 0.483, 0.6254, 0.5733], ["Hf", 0.6097, 0.248, 0.6131], ["O", 0.5609, 0.1152, 0.3361], ["O", 0.214, 0.4381, 0.5292], ["O", 0.8883, 0.881, 0.3483], ["O", 0.1698, 0.2672, 0.831], ["O", 0.4324, 0.0754, 0.6294], ["O", 0.5641, 0.7867, 0.4889], ["Hf", 0.121, 0.1907, 0.7584], ["Hf", 0.8568, 0.5777, 0.5635], ["O", 0.8124, 0.1722, 0.8334], ["O", 0.8725, 0.1298, 0.6333], ["Hf", 0.7537, 0.2898, 0.4982], ["O", 0.006, 0.1914, 0.5442], ["Hf", 0.2923, 0.144, 0.6427], ["Si", 0.4994, 0.523, 0.7321], ["O", 0.8361, 0.3785, 0.5721], ["O", 0.1085, 0.7655, 0.4788], ["O", 0.9467, 0.2417, 0.3878], ["O", 0.1356, 0.0688, 0.5832], ["O", 0.966, 0.0144, 0.7565], ["O", 0.3143, 0.7092, 0.342], ["O", 0.7436, 0.9283, 0.5522], ["Si", 0.4416, 0.7321, 0.3755], ["Hf", 0.1433, 0.7032, 0.3216], ["O", 0.0778, 0.6153, 0.2561], ["Hf", 0.278, 0.5009, 0.819], ["O", 0.6453, 0.141, 0.2375], ["O", 0.9454, 0.3323, 0.4877], ["O", 0.0466, 0.3112, 0.7383], ["O", 0.573, 0.2452, 0.4628], ["O", 0.8193, 0.293, 0.3127], ["O", 0.2958, 0.6863, 0.5003], ["O", 0.4804, 0.5482, 0.6692], ["O", 0.797, 0.3503, 0.4113], ["Hf", 0.9989, 0.7842, 0.6581], ["O", 0.2419, 0.848, 0.5626], ["H", 0.5493, 0.5469, 0.2157], ["H", 0.5955, 0.1872, 0.2302], ["H", 0.0774, 0.6362, 0.2198], ["H", 0.1971, 0.2513, 0.2599], ["H", 0.1951, 0.2512, 0.865], ["H", 0.446, 0.5448, 0.9016], ["H", 0.4322, 0.7455, 0.8717], ["H", 0.7124, 0.3927, 0.8188]]}, "definitions": "The barrier for holes is the channel's valence edge less the insulator's, and that for electrons is the insulator's conduction edge less the channel's. By our own rule, the glass's valence edge passes over one filled level for every 20 anions, which in oxides usually puts it 0.2 to 0.7 eV under the highest, and with nitrogen can put it further. Its conduction edge passes over up to as many empty levels that are spread over fewer than ten atoms.", "run_times": ["r²SCAN and HSE06 on the channel in our DFT code, 2 runs (3 to 12 atoms): 24 to 45 s each on 16 vCPUs (AMD EPYC, Intel Xeon).", "melt, quench and vibrations of the glass with PET-MAD, 6 runs (105 atoms): 2,193 to 2,435 s each on 4 vCPUs (AMD EPYC).", "r²SCAN relaxation of the glass in our DFT code, 6 runs (105 atoms): 224 to 977 s each on 16 vCPUs (AMD EPYC, Intel Xeon).", "levels of the glass in our DFT code, once with HSE06 and twice with dielectric-dependent PBE0, 6 runs (105 atoms): 405 to 776 s each on 16 vCPUs (AMD EPYC, Intel Xeon).", "melt and quench of the film with PET-MAD, 16 runs (132 atoms): 1,550 to 3,351 s each on 4 vCPUs (AMD EPYC).", "relaxation of the sheet on the film with PET-MAD and D3, 16 runs (168 atoms): 387 to 884 s each on 4 vCPUs (AMD EPYC).", "r²SCAN+rVV10 relaxation of the stack in our DFT code, 15 runs (168 atoms): 100 to 203 s each on 16 vCPUs (AMD EPYC, Intel Xeon).", "r²SCAN+rVV10 relaxation of the stack in our DFT code, with no result as it stopped with an error, 2 runs: 233 to 265 s each on 16 vCPUs (AMD EPYC, Intel Xeon)."]}